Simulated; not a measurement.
{"property": "binding of a point defect to a dislocation", "host": "SiC", "host_structure": "4H", "dislocation": "basal 90° Shockley partial", "burgers_vector": "1/3⟨1-100⟩, 1.78 Å long", "line": "⟨11-20⟩", "glide_plane": "(0001)", "core": "Si core", "form": "glide set, with the single-period reconstruction, which in r²SCAN lies 0.08 eV/Å above the lowest form found", "defect": "Nb in place of Si", "series": ["Substitutes for Si, and its vacancy, at the basal 90° Shockley partial (Si core; single period) in 4H-SiC, by defect", "Nb in place of Si at the dislocations of 4H-SiC, by dislocation"], "definition": "The defect's energy in the perfect crystal less that at its best place found at the core, each over the same cell without it, so that a positive value means attraction. The defect is defined by the atoms added and removed, and may take any shape. The main value has the Fermi level at the middle of each method's own gap, and on each side the charge that HSE06 makes stable there, among those found. The cores' own bands keep their filling.", "cell": "A periodic cell of 896 atoms, 12.3 Å long along the line, has two straight dislocations of opposite sign, joined by a ribbon of single Shockley stacking fault. Each lies 19 Å from the nearest other, and the cell was strained to cancel its mean stress, except along the line. The two cores are chemically unlike. One dislocation takes the defect.", "method": "Plane-wave PAW DFT in our DFT code, at 0 K, with no vibrations or spin–orbit coupling. Every run has a cutoff of 330 eV (the middle of its fade, and below the program's default for many elements) and Gaussian smearing of 0.01 eV. r²SCAN relaxed the structures, at its own lattice. The values in HSE06 and a dielectric-dependent r²SCAN hybrid (15.1% exact exchange, which is 1/ε∞ in r²SCAN) are single points on those. Each supercell's energy follows our DFT code's search for lower electronic states, magnetic ones included. The reference is a perfect supercell of 896 atoms with the same length along the line. Forces are under 0.02 eV/Å, at the k-point (¼, ¼, ¼). Charged cells have Kumagai and Oba's correction, with r²SCAN's static permittivity (a mean of 10.0), and the two cells are aligned by the potential at the atoms farthest from the cores. A charge counts only where our own test finds its carriers bound to the defect, and not spread through the cell or along a core. A carrier that only a hybrid's own relaxation would trap is missed.", "search": "At the core the learned potential PET-MAD made 57 relaxations, from unlike sites and from random leaps. At each charge of the main search another learned potential relaxed 34 starts. DFT relaxed 21 structures: the lowest of those and some sites picked for their strain or bonding, and at other charges its own lowest. The perfect crystal was searched likewise, with 6 in DFT.", "known_errors": "This kind of calculation missed its small check against measurements. In Si, r²SCAN binds neutral O 44% and neutral B 90% more strongly than measured, and neutral Au 53% more weakly, though measurements average over sites. A weaker check of sites, mostly against images of nitride alloys, passed with 9 of 10: in eight cases in GaN, AlN and diamond (four from one experiment) r²SCAN puts the solute on the observed side of the core, as its size alone would, and in GaN it picks the dislocation that gathers more Al, but not the one that gathers more Mg. Binding energies in other hosts, and the charge levels, are unchecked. In 15 repeats, a cell with 1.8 times the atoms changed r²SCAN's binding by 0.025 eV (3%) on average, and by up to 0.08 eV (20%) for a charged dopant in GaAs. In 5, a longer line changed it by 0.016 eV (1%) on average. In 29 random cases, two searches from different seeds, one twice as wide and neither with exchanges of atoms, gave main values within 0.05 eV in 25. For a vacancy and an interstitial in SiC they differed by 0.6 and 0.7 eV (19 and 66%). In 6 cases the energy at some charge differed by over 0.1 eV, so the other charges and the levels are less sure. On 67 bindings in 14 semiconductors, r²SCAN in VASP differed by 0.024 eV (2%) on average, and at most by 0.18 eV (43%), for Cu in InP. That leaves out five in which VASP ended in another spin state, and those in which it gave no value. In 58 tests of r²SCAN, PBEsol and RPBE on small cells, these settings gave forces within 0.5% of those at 600 eV with the default cores.", "charge": {"at_the_core": 1, "in_the_perfect_crystal": 1}, "binding_energy_eV": {"r²SCAN": 0.88, "HSE06": 0.83, "dielectric-dependent r²SCAN hybrid": 0.88}, "second_code": {"about": "r²SCAN single points on the same structures and k-points, in VASP at 520 eV with its own PAW files and from the same starting moments, with the charge +1 on both sides.", "binding_eV": {"VASP": 0.88, "our DFT code": 0.88}}, "by_charge": {"+3": {"r²SCAN at the core": "3 C at 2.01–2.08 Å, 0.0 μB, but not stable while the clean core is neutral, so the core itself may hold these carriers", "r²SCAN in the perfect crystal": "not calculated"}, "+2": {"r²SCAN at the core": "3 C at 2.01–2.07 Å, 1.0 μB, but not stable while the clean core is neutral, so the core itself may hold these carriers", "r²SCAN in the perfect crystal": "not calculated"}, "+1": {"r²SCAN at the core": "4 C at 2.04–2.10 Å, 0.0 μB", "r²SCAN in the perfect crystal": "4 C at 2.02–2.04 Å, 0.0 μB", "binding_eV": {"r²SCAN": 0.88, "HSE06": 0.83}}, "0": {"r²SCAN at the core": "4 C at 2.08–2.13 Å, 1.0 μB", "r²SCAN in the perfect crystal": "4 C at 2.04–2.12 Å, 1.0 μB", "binding_eV": {"r²SCAN": 1.31, "HSE06": 1.25}}, "−1": {"r²SCAN at the core": "4 C at 2.02–2.20 Å, 0.0 μB", "r²SCAN in the perfect crystal": "4 C at 2.09–2.22 Å, 2.0 μB", "binding_eV": {"r²SCAN": 1.84, "HSE06": 1.66}}, "−2": {"r²SCAN at the core": "leaves electrons in a band", "r²SCAN in the perfect crystal": "not calculated"}}, "charge_levels": {"about": "Transitions between the charges that count, in eV above the perfect crystal's valence edge, so with no shallow, hydrogen-like ones. HSE06 has only the charges that r²SCAN makes stable in or near its gap, at the core or in the crystal. The core's are given only within the window in which the clean core stays neutral, as judged by the clean array's bands and by opening a bond to trap two carriers.", "r²SCAN": {"crystal's_gap": 2.61, "in_the_perfect_crystal": {"+1/0": 1.78, "0/−1": 2.43}, "window": [0.51, 2.07], "at_the_core": {"+1/0": 1.35, "0/−1": 1.9}, "binding_eV_with_the_Fermi_level_at_the_window's_ends": [0.88, 1.48]}, "HSE06": {"crystal's_gap": 3.14, "in_the_perfect_crystal": {"+1/0": 2.09, "0/−1": 2.82}, "window": [0.76, 2.61], "at_the_core": {"+1/0": 1.67, "0/−1": 2.42}, "binding_eV_with_the_Fermi_level_at_the_window's_ends": [0.83, 1.44]}}, "structures_in_r²SCAN": {"about": "Of the main states. Atoms are given in Å from the guest, with z along the line, and at the core y normal to (0001). The crystal's nearest neighbours are 1.89 Å apart. A Löwdin charge depends on its basis, and suits only a comparison of the two places.", "clean_core": {"period_ang": 3.08, "in_6.16_ang_of_line": {"rings_of_3_4_5_or_7_atoms": {"5": 2, "7": 6}, "atoms_without_their_four_usual_neighbours": {"Si bonded to 3 C and 1 Si": 4}}, "shortest_and_longest_bonds_ang": {"Si–C": [1.84, 2.02], "Si–Si": [2.39, 2.39]}, "least_and_greatest_bond_angle_deg": [95, 134]}, "at_the_core": {"ang_from_the_core's_middle": 2.4, "side": "away from the extra half-plane (stretched)", "clean_site's_Voronoi_volume_percent_over_the_crystal's": 6.4, "clean_site's_neighbours": {"C": 4}, "electron's_potential_energy_at_the_clean_site_over_the_far_atoms'_eV": -0.26, "nearest_atoms": "4 C at 2.04–2.10 Å", "ang_off_its_site": 0.05, "host_atoms_that_moved_over_0.3_bonds": 0, "Lowdin_charge_e": 1.22, "moment_added_to_the_cell_muB": 0.0, "charge_correction_eV": 0.08, "atoms": ["Nb 0.00 0.00 0.00", "C 0.49 1.97 -0.22", "C -1.12 -0.54 -1.62", "C 1.96 -0.69 0.00", "C -1.13 -0.55 1.68", "Si -0.35 2.66 1.30", "Si 0.02 0.04 3.10", "C -0.10 -3.10 0.06", "Si -1.03 -2.51 -1.51", "Si 1.77 -2.59 0.04", "Si 0.03 0.05 -3.14", "Si -1.04 -2.51 1.63", "Si 2.83 -0.05 1.55", "Si 2.84 -0.05 -1.57", "Si -0.36 2.67 -1.81", "Si -3.04 0.01 -1.40", "Si 2.28 2.51 -0.09"]}, "in_the_perfect_crystal": {"nearest_atoms": "4 C at 2.02–2.04 Å", "ang_off_its_site": 0.07, "host_atoms_that_moved_over_0.3_bonds": 0, "Lowdin_charge_e": 1.23, "moment_added_to_the_cell_muB": 0.0, "charge_correction_eV": 0.08, "atoms": ["Nb 0.00 0.00 0.00", "C 0.97 -0.60 1.67", "C 0.97 -0.60 -1.67", "C -1.93 -0.60 0.00", "C 0.00 2.04 0.00", "C 0.00 -3.04 0.00", "Si 0.91 -2.49 -1.57", "Si 0.91 -2.49 1.57", "Si -1.82 -2.49 0.00", "Si -0.01 0.07 -3.13", "Si -0.01 0.07 3.13", "Si -2.71 0.07 1.57", "Si -2.71 0.07 -1.57", "Si 2.72 0.07 1.56", "Si 2.72 0.07 -1.56", "Si -0.90 2.61 1.56", "Si -0.90 2.61 -1.56", "Si 1.81 2.61 0.00"]}}, "run_times": ["r²SCAN relaxation of the host alone in the dipole's cell, with a search for lower electronic states, in our DFT code (896 atoms): 529 s on 32 vCPUs (AMD EPYC).", "a search of a defect's sites and shapes, with the learned potential PET-MAD, 2 runs (896 atoms): 306 to 344 s each on 16 vCPUs (AMD EPYC).", "r²SCAN relaxation of the defect in the dipole's cell, with a search for lower electronic states, in our DFT code, 21 runs (896 atoms): 54 to 233 s each on one H100.", "relaxations with a learned potential, and not DFT, 9 runs (896 atoms): 8 to 21 s each on one shared H100.", "HSE06 single point of the defect in the dipole's cell, with a search for lower electronic states, in our DFT code, 5 runs (896 atoms): 71 to 223 s each on one H100.", "HSE06 single point of the host alone in the dipole's cell, with a search for lower electronic states, in our DFT code (896 atoms): 61 s on one H200.", "r²SCAN relaxation of carriers that the clean core traps, in the dipole's cell, with a search for lower electronic states, in our DFT code, 2 runs (896 atoms): 951 to 1,239 s each on 32 vCPUs (AMD EPYC).", "HSE06 single point of carriers that the clean core traps, in the dipole's cell, with a search for lower electronic states, in our DFT code (896 atoms): 58 s on one H100.", "dielectric-dependent r²SCAN hybrid single point of the defect in the dipole's cell, with a search for lower electronic states, in our DFT code (896 atoms): 90 s on one H100.", "dielectric-dependent r²SCAN hybrid single point of the host alone in the dipole's cell, with a search for lower electronic states, in our DFT code (896 atoms): 83 s on one H100.", "r²SCAN relaxation of the host alone in the perfect supercell, with a search for lower electronic states, in our DFT code (896 atoms): 455 s on 32 vCPUs (AMD EPYC).", "r²SCAN relaxation of the defect in the perfect supercell, with a search for lower electronic states, in our DFT code, 6 runs (896 atoms): 40 to 255 s each on one H100.", "HSE06 single point of the defect in the perfect supercell, with a search for lower electronic states, in our DFT code, 3 runs (896 atoms): 67 to 136 s each on one H100.", "HSE06 single point of the host alone in the perfect supercell, with a search for lower electronic states, in our DFT code (896 atoms): 61 s on one H200.", "dielectric-dependent r²SCAN hybrid single point of the defect in the perfect supercell, with a search for lower electronic states, in our DFT code (896 atoms): 91 s on one H100.", "dielectric-dependent r²SCAN hybrid single point of the host alone in the perfect supercell, with a search for lower electronic states, in our DFT code (896 atoms): 88 s on one H100."]}